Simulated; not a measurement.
{"film": "NiSi2", "face": "NiSi₂(111)", "precursor": "NiCp2", "co_reactants": ["SiH3Cl"], "abbreviations": {"CpH": "cyclopentadiene, C5H6", "Cp": "cyclopentadienyl, C5H5"}, "about": "A calculated cycle of thermal atomic layer deposition (ALD), in growth on one face of the film itself, so it says nothing of nucleation on another material. Its values are calculated, and use a measurement only where they say so. The precursor and the process may never have been tried, and volatility wasn't calculated. * marks an adsorbed species, (g) a gas and (s) a solid. Formulas show which atoms are joined, and no multiple bonds.", "caveat": "In rev-vdW-DF2's tests of this slab with Cl, CO and an adatom, a finer k-mesh than the energies' moved an energy of adsorption by up to 0.02 eV (2.5%), a wider cell (where the site was the same) by 0.009 eV (1.1%), and more held layers by 0.01 eV (1.2%), where the percentages are of those energies' mean size.", "series": ["Thermal ALD on NiSi₂(111) with SiH3Cl, in which the metal's precursor changes", "Thermal ALD on NiSi₂(111) from NiCp2, in which the co-reactant changes", "Thermal ALD from NiCp2 and SiH3Cl, in which the film or its face changes"], "conditions": "NiCp2 at 10 Pa for 2 s, then SiH3Cl at 100 Pa for 10 s, each followed by 5 s in vacuum.", "method": {"slab": "The slab was cut from the crystal at rev-vdW-DF2's lattice (a = 5.437 Å), and is 10.9 Å thick, with its lowest 50% of atoms held and Si outermost. In rev-vdW-DF2 it had the lowest surface energy of 18 endings of 9 low-index faces that aren't polar, each in its smallest cell, at chemical potentials midway between those of the film's equilibria with its two neighbouring solids.", "dft": "Plane-wave PAW DFT in our DFT code. Each adsorbed fragment and each step was calculated alone on a slab about 11 to 14 Å wide. Learned potentials proposed poses and paths, and rev-vdW-DF2 gave the structures and the adsorbates' harmonic vibrations. r²SCAN+rVV10, optB88-vdW and RPBE are single points on those. optB88-vdW is close kin to rev-vdW-DF2, so their agreement shows little. RPBE has no dispersion, and can leave a molecule unbound on those structures, which acts as a false barrier to its landing, so its kinetics means little for bulky precursors.", "network": "The steps were listed by rule: the loss of each ligand, the scissions of small fragments, chosen transfers of H and of ligands, and the ways to volatile products. A step outside that list may be faster. A metal complex or silane that any of our cycles doses is taken only in the pose in which it lands, even where a step makes it on the face. Some have a form that is lower by 0.2 to about 2 eV, so such a step can be far too slow. A larger ligand breaks down only by the one or two routes that a rough search with the learned potential PET-MAD found easiest, and takes H in one order. That choice matters: for one Ru precursor, adding other cycles' carbon fragments cut the growth 7 to 600 times, and the precursor's own deposition thousands of times.", "rates": "Harmonic transition-state theory, on the adsorbates' own modes less a saddle's lowest, with those under 50 cm⁻¹ raised to that, and ideal gases with their full entropy. There's no tunnelling, and equivalent paths count once. Diffusion and a molecule's landing in its adsorbed state are assumed to have no barrier. An atom joins or leaves a solid, with no barrier, as a bare adatom. On a flat face a lone one usually lies well above the solid, so the last ligand may leave more easily at a real step or island. A metal atom can also do so with one of the face's O, as at a kink, and in a further run with one halogen. Either can give etching, which may or may not be real. Where DFT's layers of a compound film's own elements, or of Al or Zn, gather into islands, atoms also pass straight between those and the solids, which can speed etching as well as growth, though a step's values are a lone adatom's. Other atoms first have to leave theirs.", "simulation": "Our own mean-field rate equations, with 15 sites a nm² and nothing fitted to measurements, ran from the clean face for up to 100 cycles. Residues can go on building up for thousands, so even a growth that isn't marked as still changing may later fall, or stop. By-products never return, one with a metal, Si or B but no C or H leaves no faster than its vapour pressure in that functional allows (where it isn't also a reactant, and the calculated solids and 100 Pa of O2 can make it up; RPBE's is often many powers of ten above the others', and can give false etching), and the face keeps its structure. In a cycle, residues stay on top and block the face, and a solid that their chemical potentials favour is only noted. The precursor was also run by itself, on the steps that all its cycles on this face share, and once more with its metal's carbides, nitrides, oxides and phosphides free to grow and one atomic layer of the film within reach. Any carbon of its own can also become graphite, with no barrier, in a third such run, and in no other. In those three its own O, and its N except on a nitride, are crowded as its other fragments are. No other solid has a surface of its own, so the model can miss the growth of an oxide that ends a real window. The cycles ended sooner only where they repeated exactly, or were very slow to integrate. Any others are marked as still changing if their deposit varied by over 5% plus 0.005 atoms a nm² in the last 30, unless they swing. A swing's mean can depend on the time steps. The metal and each calculated compound of the film's two elements can grow, with no barrier to nucleation or to mixing, though a bare metal atom reaches a compound only through its pure solid, and one atomic layer of the earlier film can react in each cycle, or in the whole of a reactant's run by itself. Many windows rest on that depth. Si or B that nothing takes up stays adsorbed, so its dose limits itself by assumption. Bare foreign adatoms that are under 1e-20 a site name no solid, unless the face also holds islands of them, or bare carbon chains.", "crowding": "A fragment's binding weakens as in DFT's layers of it, or of one with the same two or more atoms other than H, and steeply beyond the densest, which a small cell can make too sharp for a large ligand. Any other, and NH3, is raised by the layer's spreading pressure times its van der Waals footprint, and if it's volatile by at most its binding. Any attraction in DFT's layers is left out, unless single atoms gather into islands. A gas with a calculated vapour pressure counts as volatile above 1e-4 Pa, a sharp switch that can itself start or stop the growth. Only this cycle's own layers lend their curves, so another cycle on this face may crowd the same fragment differently. A molecule that may lie on top of the layer takes almost no room, so one that evaporates slowly can pile up past a layer. A metal complex's saddle is raised as its reactants are, and any other by the mean of its two sides. There are no hydrogen bonds between unlike species, so NH3 and H2O are hindered too much. In 5678 of our rev-vdW-DF2 calculations of a fragment or a saddle in a layer of another, made after this rule was chosen, the mean rise was 0.52 eV, and 0.80 eV by this rule, whose mean error was 0.50 eV (77% of the rises' mean size). 40% of those layers were of O, CO, Cl or F, and 75% on pure metals. A full layer can jam, since a step's products need their whole size in it, which can give a false lack of growth. Growth can be very sensitive to those sizes: making one residue 7% smaller cut one cycle's a hundredfold, and giving fragments that differ only in H their own sizes, in place of one, moved some onsets by over 200 K, in several functionals alike. The model also assumes that H crowds only H, that bare metal atoms crowd only each other, that a co-reactant's own O, N, halogen, Si, B, Al or Zn species crowd only each other (but for O beside a halide or oxide precursor), and that all the rest crowd each other. In DFT's layers those groups do crowd each other. The assumption stands in for a real layer's defects and for reactions on top of it, so the groups' amounts can add up to more than a real face holds. One further run has a single group. Where a layer was calculated in two cells, and its lone fragment binds more strongly in the wider one than in the narrower, that gain is left out, as is any smaller repulsion."}, "checks_against_measurements": ["This model missed our pass mark against published processes (70% of each outcome right, and temperatures within 50 K, better than guessing their median and 75% in order). So did an earlier version, whose cases guided its changes. It ran at its own doses, on flat faces, and is fitted to no case, but wasn't built blind to any. Growth counted, self-limited or not, at any temperature that the paper tried, unless one foreign solid stayed favoured. The figures are rev-vdW-DF2's. Its new cases are too few for a pass. Of 6 processes that grew the metal, it grew it in 3, but all of those are just old cases with one more dose. In 6 that grew an oxide or a nitride, it grew no metal, but nothing else either. For 7 precursors, its temperatures of decomposition were a mean 219 K from the published ones (42% of the absolute temperature; +162 K with its sign), or 120 K (23%; +40 K) if their carbon can become graphite, against 85 K for guessing their median. Many of the published ones are only upper bounds, and one is disputed. On the old cases, which are no test of the changes, it grew the metal in 19 of the 24 that did (RPBE in 4, and rev-vdW-DF2 in 2 if every adsorbate crowds every other), and wrongly in 3 of the 11 that didn't. It was off by 78 K (16%; +58 K) in 18 lowest reported temperatures of growth, against 47 K for guessing, and by 267 K (50%; +255 K) in 8 of decomposition, or 126 K (24%; +37 K) with graphite, against 86 K. Temperatures outside 50 to 650 °C count as those ends, and without graphite 9 of the 15 precursors didn't decompose below 650 °C. Most of the processes that grew the metal burn the ligands of Ru, Rh or Ir, and none confirms the model's growth from a chloride, or of a silicide or an aluminide.", "Against the tabulated enthalpies of 26 whole reactions of 12 precursors (halides, carbonyls and RuO₄), for each molecule of precursor, the mean absolute error was 1.57 eV (47% of the mean size) in rev-vdW-DF2, 1.59 (47%) in r²SCAN+rVV10, 1.94 (57%) in optB88-vdW and 1.76 (52%) in RPBE. Every one was too far uphill in every method, so the methods' spread doesn't show this error. VASP repeated three of them in all but RPBE, and was a further 0.05 to 0.36 eV uphill (2% to 13% of the error). In rev-vdW-DF2, 93 differences between them of over 0.3 eV (5.1 on average) were 15% off, and 95% had the right sign. So rev-vdW-DF2 missed our pass mark (0.5 eV and 15%). For 3 that burn two precursors' ligands, the mean absolute error was 5.53 eV (8.9% of the mean size) in rev-vdW-DF2, 4.46 (7.1%) in r²SCAN+rVV10, 5.67 (9.1%) in optB88-vdW and 4.88 (7.8%) in RPBE. So rev-vdW-DF2 missed our pass mark (the same).", "Against 15 barriers of small molecules on Ru, Rh, Ir and NiAl, derived from measurements (three are those of functionals that match molecular beams, one of them RPBE), the mean absolute error was 0.41 eV (46% of the mean size) in rev-vdW-DF2, 0.50 (55%) in r²SCAN+rVV10, 0.35 (39%) in optB88-vdW and 0.16 (18%) in RPBE. On average rev-vdW-DF2 put the 7 from the gas 0.56 eV (77%) too low, the 5 splittings on the surface 0.29 eV (31%) too low and the 3 recombinations 0.28 eV (22%) too high. In rev-vdW-DF2, 29 differences between them of over 0.2 eV (0.87 on average) were 58% off, and 86% had the right sign. So rev-vdW-DF2 missed our pass mark (0.2 eV and 25%, with differences under 50% off and 85% right in sign). RPBE met it. Trends between faces are barely tested. No measured case had a halogen, a precursor or a large ligand, or was on Mo or a silicide.", "Against 9 binding energies of H, O and small molecules on Ru, Rh and Ir, derived from measurements, the mean absolute error was 0.33 eV (29% of the mean size) in rev-vdW-DF2, 0.49 (43%) in r²SCAN+rVV10, 0.33 (29%) in optB88-vdW and 0.29 (25%) in RPBE. In rev-vdW-DF2, all of them were too strong. RPBE's error is mostly that of NH₃ and two alkanes, which it binds too weakly or not at all. In rev-vdW-DF2, 7 differences between them of over 0.2 eV (0.61 on average) were 25% off, and 100% had the right sign. So rev-vdW-DF2 missed our pass mark (0.2 eV and 25%, with differences under 50% off and 85% right in sign). Trends between faces are barely tested. No measured case had a halogen, a precursor or a large ligand, or was on Mo or a compound."], "this_network": {"fragments": 71, "steps": {"with a saddle": 93, "with no saddle on their lowest proposed path": 2, "with an estimated top": 1, "dropped, since a fragment of theirs falls apart by itself": 1}, "layers": 14}, "how_steps_are_given": "Each functional's list is the reaction energy and the barrier (electronic, in eV), and log10 of the rate constant per second at 200, 300 and 400 °C. All are for the bare face, and count from reactants that lie apart, so crowding changes them. A rate is the constant times each reactant's coverage, and a landing's is for one site at its dose's pressure. The bonds and the prefactor are rev-vdW-DF2's, and the prefactor goes with the electronic barrier at 300 °C. The lists of fastest steps rank only scissions, chosen transfers and desorption, and not additions or most other reverse steps, which may be faster.", "cycle": {"simulation": "rev-vdW-DF2's at 350 °C", "outcome": "self-limited growth", "its last cycle's balance for each Ni atom, to two figures, without traces but with side reactions, which an endless supply of gas can make huge": "NiCp2(g) + 3.6 SiH3Cl(g) → NiSi2(s) + 2 CpH(g) + 1.6 SiCl2(g) + 4.3 H2(g) + 0.36 HCl(g)", "route": "One closed route along that cycle's net flows, for one unit of NiSi2. Others run beside it, so its net reaction needn't be the balance.", "net": {"reaction": "NiCp2(g) + 4 SiH3Cl(g) → NiSi2(s) + 2 CpH(g) + 2 SiCl2(g) + 5 H2(g)", "electronic energy, and free energy at 200, 300 and 400 °C with each gas at 1 bar, in eV": {"rev-vdW-DF2": [0.28, -2.15, -2.62, -3.09], "r²SCAN+rVV10": [1.36, -1.06, -1.54, -2.01], "optB88-vdW": [0.61, -1.82, -2.29, -2.76], "RPBE": [0.66, -1.77, -2.24, -2.71]}, "agreement": "The functionals agree on the sign at 300 °C, where they differ by up to 1.08 eV, or 50% of its mean size.", "by_other_methods": {"about": "Enthalpy at 298 K, partly from measurement. The gases and the solid's free atoms are in each method, in Gaussians, with rev-vdW-DF2's vibrations. The atoms condense by their elements' measured enthalpies of sublimation (CRC Handbook, 2000), and a compound forms from its elements in rev-vdW-DF2. It has no spin–orbit coupling, whose lowering of a heavy atom would put deposition further downhill. No rate or simulation uses it. Against the tabulated enthalpies of 12 reductions of gaseous halides and oxides by H₂, the mean absolute error was 0.46 eV (20% of the mean size) in ωB97M-V, 0.55 (23%) in ωB97M(2) and 0.35 (15%) in CCSD(T). So ωB97M-V missed our pass mark (0.5 eV and 15%). On the 26 reactions by which the slabs' methods were checked, the mean absolute error was 0.72 eV (21% of the mean size) in ωB97M-V, 0.85 (25%) in ωB97M(2) and 0.32 (9.4%) in CCSD(T). On the 3 that burn ligands, the mean absolute error was 1.68 eV (2.7% of the mean size) in ωB97M-V, 1.68 (2.7%) in ωB97M(2) and 0.32 (2.1%) in CCSD(T) (on the 1 that gave a value). No scored case had Rh or Ir. The double hybrid ωB97M(2) can break down on Ni and Co complexes: it gives 4.0 eV for Ni(CO)4 → Ni + 4 CO, over twice CCSD(T)'s 1.9. No scored case had Co.", "enthalpy_at_25_°C_eV": {"CCSD(T)": 1.2, "ωB97M-V": 0.63, "ωB97M(2)": 1.67}}}, "doses": [{"dose": "NiCp2", "sum": "NiCp2(g) + 2 Si* → NiSi2(s) + CpH(g) + cyclo[CCHCHCHCH]*", "steps": [{"step": "NiCp2(g) → NiCp2*", "rev-vdW-DF2": [-1.22, 0.0, 3.8, 3.7, 3.7], "r²SCAN+rVV10": [-1.02, 0.0, 3.8, 3.7, 3.7], "optB88-vdW": [-1.25, 0.0, 3.8, 3.7, 3.7], "RPBE": [-0.12, 0.0, -1.4, -1.4, -1.4]}, {"step": "NiCp2* → Ni(Cp)* + (Cp)*", "note": "Its top is the highest of several saddles.", "rev-vdW-DF2": [-1.87, 0.63, 6.7, 7.9, 8.7], "r²SCAN+rVV10": [-1.91, 0.54, 7.7, 8.7, 9.4], "optB88-vdW": [-1.89, 0.55, 7.6, 8.6, 9.3], "RPBE": [-1.37, 0.68, 6.2, 7.4, 8.3], "bonds_at_the_saddle": "Ni–C 2.12 Å", "log10_prefactor": 13.4}, {"step": "Ni(Cp)* → Ni* + (Cp)*", "rev-vdW-DF2": [0.28, 0.51, 7.8, 8.8, 9.4], "r²SCAN+rVV10": [0.31, 0.62, 6.7, 7.8, 8.6], "optB88-vdW": [0.23, 0.49, 8.0, 8.9, 9.5], "RPBE": [0.17, 0.51, 7.9, 8.8, 9.4], "bonds_at_the_saddle": "Ni–C 2.39 Å", "log10_prefactor": 13.2}, {"step": "(Cp)* → cyclo[CCHCHCHCH]* + H*", "rev-vdW-DF2": [0.08, 1.33, -0.6, 1.6, 3.2], "r²SCAN+rVV10": [-0.07, 1.25, 0.2, 2.3, 3.7], "optB88-vdW": [0.13, 1.44, -1.8, 0.6, 2.3], "RPBE": [0.25, 1.5, -2.4, 0.1, 1.9], "bonds_at_the_saddle": "C–H 1.75 Å", "log10_prefactor": 13.3}, {"step": "(Cp)* + H* → CpH*", "rev-vdW-DF2": [-0.36, 0.89, 3.7, 5.2, 6.3], "r²SCAN+rVV10": [-0.34, 0.99, 2.6, 4.3, 5.6], "optB88-vdW": [-0.31, 0.96, 2.9, 4.6, 5.8], "RPBE": [-0.25, 0.92, 3.3, 4.9, 6.1], "bonds_at_the_saddle": "C–H 1.33 Å", "log10_prefactor": 13.0}, {"step": "CpH* → CpH(g)", "rev-vdW-DF2": [1.46, 1.46, 3.5, 6.1, 7.8], "r²SCAN+rVV10": [1.65, 1.65, 1.5, 4.4, 6.4], "optB88-vdW": [1.48, 1.48, 3.3, 5.9, 7.7], "RPBE": [0.45, 0.45, 13.0, 13.1, 13.1], "log10_prefactor": 18.9}, {"step": "Ni* → Ni(s)", "reaction_energy_eV": {"rev-vdW-DF2": 0.28, "r²SCAN+rVV10": 0.28, "optB88-vdW": 0.23, "RPBE": 0.4}}, {"step": "1/2 Ni(s) + Si* → 1/2 NiSi2(s)", "times": "2", "reaction_energy_eV": {"rev-vdW-DF2": -0.59, "r²SCAN+rVV10": -0.73, "optB88-vdW": -0.47, "RPBE": -0.49}}]}, {"dose": "SiH3Cl", "sum": "cyclo[CCHCHCHCH]* + 4 SiH3Cl(g) → CpH(g) + 2 SiCl2(g) + 5 H2(g) + 2 Si*", "steps": [{"step": "SiH3Cl(g) → SiH3Cl*", "times": "4", "rev-vdW-DF2": [-0.29, 0.0, 5.0, 5.0, 4.9], "r²SCAN+rVV10": [-0.3, 0.0, 5.0, 5.0, 4.9], "optB88-vdW": [-0.36, 0.0, 5.0, 5.0, 4.9], "RPBE": [0.15, 0.15, 0.9, 1.5, 1.9]}, {"step": "SiH3Cl* → SiH2Cl* + H*", "times": "4", "rev-vdW-DF2": [-0.75, 0.52, 6.8, 7.6, 8.2], "r²SCAN+rVV10": [-0.97, 0.56, 6.4, 7.3, 7.9], "optB88-vdW": [-0.73, 0.57, 6.3, 7.2, 7.9], "RPBE": [-0.64, 0.62, 5.8, 6.8, 7.5], "bonds_at_the_saddle": "Si–H 1.66 Å", "log10_prefactor": 12.2}, {"step": "SiH2Cl* → SiHCl* + H*", "times": "4", "rev-vdW-DF2": [0.07, 0.72, 5.0, 6.2, 7.1], "r²SCAN+rVV10": [0.06, 0.78, 4.3, 5.7, 6.6], "optB88-vdW": [0.09, 0.8, 4.1, 5.5, 6.5], "RPBE": [0.06, 0.77, 4.5, 5.8, 6.8], "bonds_at_the_saddle": "Si–H 1.74 Å", "log10_prefactor": 12.6}, {"step": "SiHCl* → SiCl* + H*", "times": "4", "rev-vdW-DF2": [0.02, 0.39, 9.6, 10.2, 10.6], "r²SCAN+rVV10": [-0.05, 0.36, 9.9, 10.5, 10.9], "optB88-vdW": [0.03, 0.46, 8.8, 9.5, 10.1], "RPBE": [0.03, 0.38, 9.6, 10.2, 10.7], "bonds_at_the_saddle": "Si–H 1.93 Å", "log10_prefactor": 13.6}, {"step": "cyclo[CCHCHCHCH]* + H* → (Cp)*", "rev-vdW-DF2": [-0.08, 1.25, 0.3, 2.6, 4.2], "r²SCAN+rVV10": [0.07, 1.33, -0.5, 1.9, 3.6], "optB88-vdW": [-0.13, 1.31, -0.4, 2.0, 3.7], "RPBE": [-0.25, 1.25, 0.3, 2.5, 4.2], "bonds_at_the_saddle": "C–H 1.75 Å", "log10_prefactor": 13.6}, {"step": "(Cp)* + H* → CpH*", "values": "as above"}, {"step": "CpH* → CpH(g)", "values": "as above"}, {"step": "SiCl* → Cl* + Si*", "times": "2", "rev-vdW-DF2": [-0.56, 0.34, 9.0, 9.7, 10.1], "r²SCAN+rVV10": [-0.58, 0.38, 8.5, 9.2, 9.7], "optB88-vdW": [-0.59, 0.35, 8.9, 9.5, 10.0], "RPBE": [-0.55, 0.43, 8.1, 8.9, 9.4], "bonds_at_the_saddle": "Si–Cl 3.57 Å", "log10_prefactor": 12.6}, {"step": "SiCl* + Cl* → SiCl2*", "times": "2", "rev-vdW-DF2": [0.21, 0.4, 8.0, 8.7, 9.2], "r²SCAN+rVV10": [0.26, 0.48, 7.1, 8.0, 8.6], "optB88-vdW": [0.19, 0.41, 7.8, 8.6, 9.1], "RPBE": [0.19, 0.41, 7.9, 8.6, 9.2], "bonds_at_the_saddle": "Si–Cl 2.41 Å", "log10_prefactor": 12.2}, {"step": "SiCl2* → SiCl2(g)", "times": "2", "rev-vdW-DF2": [1.76, 1.76, -0.9, 2.1, 4.2], "r²SCAN+rVV10": [2.03, 2.03, -3.8, -0.3, 2.2], "optB88-vdW": [1.78, 1.78, -1.1, 1.9, 4.1], "RPBE": [1.18, 1.18, 5.2, 7.2, 8.5], "log10_prefactor": 17.6}, {"step": "2 H* → H2*", "times": "5", "rev-vdW-DF2": [0.52, 1.32, 0.0, 2.3, 3.9], "r²SCAN+rVV10": [0.79, 1.58, -2.8, 0.0, 1.9], "optB88-vdW": [0.54, 1.36, -0.5, 1.9, 3.5], "RPBE": [0.45, 1.36, -0.5, 1.9, 3.5], "bonds_at_the_saddle": "H–H 1.08 Å", "log10_prefactor": 13.9}, {"step": "H2* → H2(g)", "times": "5", "rev-vdW-DF2": [0.05, 0.05, 11.3, 11.2, 11.1], "r²SCAN+rVV10": [0.04, 0.04, 11.4, 11.3, 11.2], "optB88-vdW": [0.06, 0.06, 11.1, 11.1, 11.0], "RPBE": [-0.02, 0.0, 12.0, 11.8, 11.6], "log10_prefactor": 11.6}]}]}, "competing_reactions": {"fastest_steps_of_each_reactant_and_ligand": {"NiCp2*": [{"step": "NiCp2* → NiCp2(g)", "rev-vdW-DF2": [1.22, 1.22, 6.4, 8.5, 10.0], "r²SCAN+rVV10": [1.02, 1.02, 8.5, 10.2, 11.4], "optB88-vdW": [1.25, 1.25, 6.1, 8.3, 9.8], "RPBE": [0.12, 0.12, 13.0, 13.1, 13.1], "log10_prefactor": 19.2}, {"step": "NiCp2* → Ni(Cp)* + (Cp)*", "values": "as above"}, {"step": "NiCp2* + H* → Ni(Cp)* + CpH*", "note": "Its top isn't a converged saddle, but is held where a learned potential's was.", "rev-vdW-DF2": [-2.23, 0.64, 6.7, 7.9, 8.7], "r²SCAN+rVV10": [-2.25, 0.55, 7.5, 8.6, 9.3], "optB88-vdW": [-2.19, 0.62, 6.8, 8.0, 8.8], "RPBE": [-1.62, 0.61, 7.0, 8.1, 8.9], "log10_prefactor": 13.5}], "SiH3Cl*": [{"step": "SiH3Cl* → SiH3Cl(g)", "rev-vdW-DF2": [0.29, 0.29, 12.4, 12.7, 12.9], "r²SCAN+rVV10": [0.3, 0.3, 12.3, 12.7, 12.9], "optB88-vdW": [0.36, 0.36, 11.6, 12.1, 12.4], "RPBE": [-0.15, 0.0, 13.0, 13.1, 13.1], "log10_prefactor": 15.3}, {"step": "SiH3Cl* → SiH2Cl* + H*", "values": "as above"}, {"step": "SiH3Cl* → SiH3* + Cl*", "rev-vdW-DF2": [-0.89, 0.55, 5.9, 6.9, 7.5], "r²SCAN+rVV10": [-1.07, 0.61, 5.3, 6.3, 7.1], "optB88-vdW": [-0.88, 0.62, 5.2, 6.3, 7.0], "RPBE": [-0.76, 0.76, 3.6, 5.0, 5.9], "bonds_at_the_saddle": "Si–Cl 2.26 Å", "log10_prefactor": 11.7}], "(Cp)*": [{"step": "(Cp)* → cyclo[CCHCHCHCH]* + H*", "values": "as above"}, {"step": "(Cp)* → CHCHCHCHCH*", "rev-vdW-DF2": [0.44, 1.66, -4.8, -1.9, 0.2], "r²SCAN+rVV10": [0.29, 1.63, -4.4, -1.5, 0.5], "optB88-vdW": [0.39, 1.69, -5.1, -2.1, 0.0], "RPBE": [0.52, 1.88, -7.1, -3.8, -1.4], "bonds_at_the_saddle": "C–C 2.45 Å", "log10_prefactor": 12.8}]}, "the_precursor_alone": {"about": "One dose and purge of the precursor on the clean face at 400 °C, in rev-vdW-DF2's simulation.", "gases_given_off_less_taken_up_per_nm2": {"NiCp2(g)": -3.9, "CpH(g)": 3.9, "C2H2(g)": 0.038}, "left_on_each_nm2": {"cyclo[CCHCHCHCH]*": 3.9, "Si*": 0.91}, "one_of_its_routes": "NiSi2(s) + NiCp2(g) → 2 NiSi(s) + CpH(g) + cyclo[CCHCHCHCH]*", "steps": [{"step": "NiCp2(g) → NiCp2*", "values": "as above"}, {"step": "NiCp2* → Ni(Cp)* + (Cp)*", "values": "as above"}, {"step": "Ni(Cp)* → Ni* + (Cp)*", "values": "as above"}, {"step": "(Cp)* → cyclo[CCHCHCHCH]* + H*", "values": "as above"}, {"step": "(Cp)* + H* → CpH*", "values": "as above"}, {"step": "CpH* → CpH(g)", "values": "as above"}, {"step": "Ni* → Ni(s)", "values": "as above"}, {"step": "NiSi2(s) → NiSi(s) + Si*", "times": "2", "reaction_energy_eV": {"rev-vdW-DF2": 0.1, "r²SCAN+rVV10": 0.3, "optB88-vdW": -0.01, "RPBE": 0.04}}, {"step": "1/2 Ni(s) + Si* → 1/2 NiSi2(s)", "times": "2", "values": "as above"}]}, "by_thermodynamics": {"about": "Each reactant's most favourable overall reaction by itself or with the film, whatever its rate, among the calculated solids and this network's gases, by rev-vdW-DF2's free energy at 300 °C.", "NiCp2": {"reaction": "11 NiSi2(s) + NiCp2(g) → 12 NiSi(s) + 10 SiC(s) + 5 H2(g)", "electronic energy, and free energy at 200, 300 and 400 °C with each gas at 1 bar, in eV": {"rev-vdW-DF2": [-9.25, -11.6, -11.86, -12.13], "r²SCAN+rVV10": [-8.64, -10.99, -11.25, -11.52], "optB88-vdW": [-10.28, -12.62, -12.89, -13.16], "RPBE": [-5.39, -7.73, -7.99, -8.26]}, "agreement": "The functionals agree on the sign at 300 °C, where they differ by up to 4.90 eV, or 45% of its mean size."}, "SiH3Cl": {"reaction": "SiH3Cl(g) → 3/4 Si(s) + 1/4 SiCl4(g) + 3/2 H2(g)", "electronic energy, and free energy at 200, 300 and 400 °C with each gas at 1 bar, in eV": {"rev-vdW-DF2": [-0.21, -0.53, -0.59, -0.65], "r²SCAN+rVV10": [-0.18, -0.5, -0.56, -0.62], "optB88-vdW": [-0.17, -0.5, -0.56, -0.62], "RPBE": [-0.01, -0.33, -0.39, -0.45]}, "agreement": "The functionals agree on the sign at 300 °C, where they differ by up to 0.20 eV, or 38% of its mean size."}}, "decomposition_in_the_gas": {"method": "Single points in Gaussian bases in our DFT code, on PBE0-D3(BJ) structures, for the single steps that a search with the learned potential OrbMol-v2 found likeliest. Saddles have transition-state theory's rates, and bonds that break without one a ceiling, from rejoining at every collision. The rates are for 10 Pa of the vapour in 100 Pa of N2, and are forward ones alone, so less is lost where the products rejoin. Surfaces, chains and routes of several steps aren't counted, and can be far faster. Against 5 measured rates of silanes' and aluminium alkyls' eliminations at high pressure, the rates were off by a mean factor of 18.1 in ωB97M-V, 19.8 in PBE0-D3(BJ) and 86.0 in r²SCAN-D4. As free-energy barriers, in ωB97M-V, 8 differences between them of over 0.2 eV (0.68 on average) were 29% off, and 100% had the right sign. So ωB97M-V missed our pass mark (tenfold, with differences under 50% off and 85% right in sign). No transition metal's rate was checked, nor the slowing at low pressure. These rates aren't in the simulation.", "NiCp2": {"fastest_at_400_°C": "NiCp2 → NiCp + Cp", "doubts": ["Some of these results are doubtful; see the notes after them."], "log10 of a ceiling on the calculated channels' forward rate per second at 200, 300 and 400 °C": {"ωB97M-V": [-16.3, -10.0, -5.5], "PBE0-D3(BJ)": [-17.3, -10.8, -6.2], "r²SCAN-D4": [-20.6, -13.5, -8.5], "ωB97M(2)": [-19.8, -12.8, -7.9], "CCSD(T)": [-20.6, -13.5, -8.5]}, "notes_on_the_results": {"doubts": ["ωB97M-V's energy of NiCp2 → NiCp + Cp is 38 kJ/mol below CCSD(T)'s 390 (both electronic), so the main value is unsure."]}}, "SiH3Cl": {"fastest_at_400_°C": "SiH3Cl → SiHCl + H2", "log10 of the calculated channels' forward rate per second at 200, 300 and 400 °C": {"ωB97M-V": [-16.1, -11.2, -7.7], "PBE0-D3(BJ)": [-14.9, -10.2, -6.9], "r²SCAN-D4": [-14.4, -9.8, -6.6], "ωB97M(2)": [-17.2, -12.1, -8.5], "CCSD(T)": [-16.5, -11.5, -8.0]}}}}, "simulated_growth": {"about": "Simulated every 25 °C. Growth is the metal's atoms a nm² in the last cycle, and counts from 0.15. It's unlimited, as in chemical vapour deposition, if it's over 30 or if a dose of the precursor by itself still deposits over a quarter as much after 200 to 1,900 s of it, on the shared steps, which lack any traps or routes that this cycle's add. That deposit may then still be changing, by tenfold or more. What one reactant deposits otherwise is named at about that share, and etching is a net loss of the metal. Such rates assume an endless supply of gas. Self-limited growth needn't be saturated, since the cycle may clear the residues that stop a reactant by itself. A window is where growth is self-limited, the metal's share of the deposit is within 9 at.% of the film's, the precursor doesn't go on depositing with its residues, and no foreign solid is named. One is named only if it's favoured at the end of every dose (in unlimited growth, of the precursor's), among the elements and the incomplete set of compounds, nearly all binary, that were calculated. The face also has to hold over one atom a nm² of each of its foreign elements, even if only in whole ligands, so a solid may be favoured within a window too. Of several, the one that gains most for each of its atoms is named, though another may be more stable. All four functionals put every checked deposition from a halide, a carbonyl or RuO4 too far uphill, by about half of its enthalpy's mean size, so a lack of growth, or etching, may be false even where they agree.", "doubt": "Any metal from the precursor by itself grows at this compound face's rates, though it would soon cover the face, so such growth may be false. The precursor's carbon has no sink in the model's main runs, so any that stays shuts the face, and limits the growth by assumption. A lack of deposition by the precursor alone, or a window's upper end, is therefore no sign that it's stable. In the other limit, if its carbon can also become graphite with no barrier, which may be too easy, the precursor alone first goes on depositing at 625 °C in rev-vdW-DF2. Only bare C atoms and chains become graphite, so any other fragments can jam the face, and delay that by over 100 K. In rev-vdW-DF2 at 300 °C a dose converts or removes nearly all of the main solid in the one layer within reach, so with a deeper reach it might go on. Near or below the simulated amounts of Cl*, DFT's layers rebuild the face or react, so their saturation is unsure, and a real face may go on reacting.", "rev-vdW-DF2": {"outcomes": {"50 to 225 °C": "no growth of NiSi2", "250 to 275 °C": "self-limited growth, off the film's composition, with solid C favoured", "300 °C": "self-limited growth; a dose converts or removes nearly all of the main solid within reach, so the amounts may depend on that assumed depth", "325 to 400 °C": "self-limited growth", "425 to 450 °C": "self-limited growth, with solid SiC favoured", "475 to 650 °C": "self-limited growth, with solid C favoured"}, "°C": [100, 150, 200, 250, 300, 350, 400], "Ni in a cycle": [0, 0, 0.041, 0.17, 3.9, 3.9, 3.8], "Si in a cycle": [0, 0, 0.015, 0.089, 6.9, 7.8, 7.5], "Ni from the precursor alone, with no sink for its carbon": [0, 0.012, 0, 0, 0, 0, 0], "Ni from the precursor alone, if its residues can form solids, and its carbon graphite, with no barrier": [0, 0.012, 0, 0, 0, 0, 0], "still_changing_in_the_last_cycle": "225 and 450 to 500 °C", "earlier_cycles_that_did_grow_where_the_last_doesn't,_if_ten_or_more": {"50 °C": 17, "75 °C": 15, "100 °C": 13}, "C left in broken ligands by its first dose": [10, 10, 17, 22, 20, 20, 20], "at_225_°C_where_the_cycles_give_no_growth": {"left_on_each_nm2": {"Cl*": 7.8, "cyclo[CCHCHCHCH]*": 2.3, "Ni(cyclo[CCHCHCHCH])*": 1.1}, "most_limiting_step": "SiH3Cl* → SiH2Cl* + H*, in the dose and purge of SiH3Cl. Its barrier on the bare face is 0.52 eV. Made ten times faster both ways, it raises the growth a few cycles later from 0.092 to 0.57, the most of 7 tried that pile up no residue. Over the last 20 of 200 more cycles the mean growth is 0.48 with that haste, and 0.045 without."}}, "r²SCAN+rVV10": {"outcomes": {"50 to 300 °C": "no growth of NiSi2", "325 to 350 °C": "self-limited growth, off the film's composition, with solid C favoured", "375 to 450 °C": "self-limited growth", "475 to 500 °C": "self-limited growth, with solid SiC favoured", "525 to 550 °C": "no growth of NiSi2, with solid SiC favoured", "575 °C": "no growth of NiSi2, with solid C favoured", "600 to 650 °C": "self-limited growth, with solid C favoured"}, "°C": [100, 150, 200, 250, 300, 350, 400], "Ni in a cycle": [0.02, 0, 0, 0.023, 0.1, 0.38, 3.0], "Si in a cycle": [0.016, 0, 0, 0.0089, 0.042, 0.2, 6.0], "Ni from the precursor alone, with no sink for its carbon": [0.0063, 0, 0, 0, 0, 0, 0], "Ni from the precursor alone, if its residues can form solids, and its carbon graphite, with no barrier": [0.0063, 0, 0, 0, 0, 0, 0], "still_changing_in_the_last_cycle": "50, 275 to 325 and 500 to 550 °C", "earlier_cycles_that_did_grow_where_the_last_doesn't,_if_ten_or_more": {"50 °C": 11, "75 °C": 13, "100 °C": 18, "125 °C": 19, "150 °C": 15, "175 °C": 11, "300 °C": 25}, "C left in broken ligands by its first dose": [7.2, 9.8, 16, 16, 16, 16, 15], "at_300_°C_where_the_cycles_give_no_growth": {"left_on_each_nm2": {"Cl*": 7.8, "Ni(cyclo[CCHCHCHCH])*": 1.8, "cyclo[CCHCHCHCH]*": 1.1}, "most_limiting_step": "SiH3Cl* → SiH2Cl* + H*, in the dose and purge of SiH3Cl. Its barrier on the bare face is 0.56 eV. Made ten times faster both ways, it raises the growth a few cycles later from 0.099 to 0.48, the most of 9 tried that pile up no residue. Over the last 20 of 200 more cycles the mean growth is 0.34 with that haste, and 0.062 without."}}, "optB88-vdW": {"outcomes": {"50 to 200 °C": "no growth of NiSi2", "225 °C": "no growth of NiSi2, with solid C favoured", "250 °C": "self-limited growth, off the film's composition, with solid C favoured", "275 °C": "self-limited growth; a dose converts or removes nearly all of the main solid within reach, so the amounts may depend on that assumed depth", "300 to 400 °C": "self-limited growth", "425 to 525 °C": "self-limited growth, with solid SiC favoured", "550 to 650 °C": "self-limited growth, with solid C favoured"}, "°C": [100, 150, 200, 250, 300, 350, 400], "Ni in a cycle": [0, 0.012, 0.057, 0.31, 4.2, 3.8, 3.7], "Si in a cycle": [0, 0, 0.019, 0.16, 8.4, 7.7, 7.4], "Ni from the precursor alone, with no sink for its carbon": [0, 0, 0, 0, 0, 0, 0], "Ni from the precursor alone, if its residues can form solids, and its carbon graphite, with no barrier": [0, 0, 0, 0, 0, 0, 0], "still_changing_in_the_last_cycle": "225 and 450 to 500 °C", "earlier_cycles_that_did_grow_where_the_last_doesn't,_if_ten_or_more": {"50 °C": 23, "75 °C": 12, "200 °C": 10, "225 °C": 52}, "C left in broken ligands by its first dose": [10, 10, 11, 18, 20, 20, 20], "at_225_°C_where_the_cycles_give_no_growth": {"left_on_each_nm2": {"Cl*": 7.8, "Ni(cyclo[CCHCHCHCH])*": 2.0, "cyclo[CCHCHCHCH]*": 0.96}, "most_limiting_step": "SiH3Cl* → SiH2Cl* + H*, in the dose and purge of SiH3Cl. Its barrier on the bare face is 0.57 eV. Made ten times faster both ways, it raises the growth a few cycles later from 0.078 to 0.53, the most of 7 tried that pile up no residue. Over the last 20 of 200 more cycles the mean growth is 0.54 with that haste, and 0.03 without."}}, "RPBE": {"outcomes": {"50 to 650 °C": "no growth of NiSi2"}, "°C": [100, 150, 200, 250, 300, 350, 400], "Ni in a cycle": [0, 0, 0, 0, 0, 0, 0], "Si in a cycle": [0, 0, 0, 0, 0, 0, 0.0054], "Ni from the precursor alone, with no sink for its carbon": [0, 0, 0, 0, 0, 0, 0], "Ni from the precursor alone, if its residues can form solids, and its carbon graphite, with no barrier": [0, 0, 0, 0, 0, 0, 0], "still_changing_in_the_last_cycle": "475 and 625 °C", "C left in broken ligands by its first dose": [0, 0, 0, 0, 0, 0, 0], "at_400_°C_where_the_cycles_give_no_growth": {"left_on_each_nm2": {"Si*": 1.6}, "most_limiting_step": "NiCp2* → Ni(Cp)* + (Cp)*, in the dose and purge of NiCp2. Its barrier on the bare face is 0.68 eV. Made ten times faster both ways, it raises the growth a few cycles later from 2.2e-05 to 0.00017, the most of 19 tried that pile up no residue. Over the last 20 of 200 more cycles the mean growth is 0.00017 with that haste, and 2.2e-05 without."}}, "rev-vdW-DF2, if every adsorbate crowds every other": {"50 to 200 °C": "no growth of NiSi2", "225 to 250 °C": "self-limited growth", "275 to 300 °C": "self-limited growth, off the film's composition", "325 °C": "self-limited growth; a dose converts or removes nearly all of the main solid within reach, so the amounts may depend on that assumed depth", "350 to 625 °C": "no growth of NiSi2", "650 °C": "no growth of NiSi2; the precursor by itself deposits more if its residues can form Ni3C (which is unstable to its elements at 300 °C, and so stands for an impure film)"}, "rev-vdW-DF2, if a metal atom can join or leave the film with one halogen, as at a kink": {"50 to 225 °C": "no growth of NiSi2", "250 to 275 °C": "self-limited growth, off the film's composition, with solid C favoured", "300 °C": "self-limited growth; a dose converts or removes nearly all of the main solid within reach, so the amounts may depend on that assumed depth", "325 to 400 °C": "self-limited growth", "425 to 450 °C": "self-limited growth, with solid SiC favoured", "475 to 650 °C": "self-limited growth, with solid C favoured"}}, "one_simulated_cycle": {"about": "Cycle 100 of rev-vdW-DF2's simulation at 350 °C, on each nm². Only the largest amounts are given.", "doses": [{"dose": "NiCp2", "gases_given_off_less_taken_up": {"NiCp2(g)": -3.9, "CpH(g)": 3.9, "C2H2(g)": 0.0065}, "left_after_its_purge": {"Si*": 7.8, "cyclo[CCHCHCHCH]*": 3.9}, "change_in_solids": {"NiSi2(s)": 3.9}}, {"dose": "SiH3Cl", "gases_given_off_less_taken_up": {"H2(g)": 17, "SiH3Cl(g)": -14, "SiCl2(g)": 6.4, "CpH(g)": 3.9, "HCl(g)": 1.4, "CH3CHCH2(g)": 0.01}, "left_after_its_purge": {"Si*": 16}, "change_in_solids": {}}]}, "simulated_window_up_to_400_°C": {"rev-vdW-DF2": "300 to 400 °C", "r²SCAN+rVV10": "375 to 400 °C", "optB88-vdW": "275 to 400 °C", "RPBE": "none", "agreement": "The functionals disagree on whether there is one.", "rev-vdW-DF2, if every adsorbate crowds every other": "225 to 250 and 325 °C", "rev-vdW-DF2, if a metal atom can join or leave the film with one halogen, as at a kink": "300 to 400 °C", "what the precursor's own deposition leaves of each window if its carbon can also become graphite with no barrier": {"rev-vdW-DF2": "300 to 400 °C", "r²SCAN+rVV10": "375 to 400 °C", "optB88-vdW": "275 to 400 °C"}, "caveat": "Within rev-vdW-DF2's window, a long dose of the precursor by itself favours solid C. It might go on decomposing on that solid, which the model can't show, so a real window may end far lower.", "solids_within_a_cycle": "At 350 °C rev-vdW-DF2 favours solid SiC after NiCp2, by 0.54 eV an atom. The model keeps such atoms on top, for another dose to remove, so a real film may be less pure, or that solid.", "self-limited growth, without the window's other conditions": {"rev-vdW-DF2": "250 to 400 °C", "r²SCAN+rVV10": "325 to 400 °C", "optB88-vdW": "250 to 400 °C", "RPBE": "none"}}}